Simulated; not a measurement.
{"formula": "TiNF", "space_group": "Pmmn", "property": "effective masses", "method": {"name": "r²SCAN+rVV10 without spin–orbit coupling or phonons, as the bare bands' conductivity masses, averaged over each edge's carriers at 300 K", "program": "The DFT code and BoltzTraP2 26.3.1"}, "notes": ["The layers lie in the ab plane.", "A carrier's mass is the harmonic mean over directions.", "The distance to the next band is the least at one k-point, among the states within 0.1 eV of the edge.", "Values are capped at 50 mₑ. A heavier mass is only rough, and the interpolation's noise can make it far too light.", "Coordinates of k are in the reciprocal axes of the conventional cell."], "caution": "Some of these results are doubtful; see the notes after them.", "structure": {"origin_choice": 2, "cell": {"a": 3.049, "b": 3.927, "c": 5.692}, "sites": [["Ti", "2a", 0.25, 0.25, 0.1435], ["N", "2b", 0.25, 0.75, 0.082], ["F", "2b", 0.25, 0.75, 0.6233]], "relaxed_in": "r²SCAN+rVV10", "starting_structure": "a calculated one from the Materials Project"}, "values": {"electron_mass_mₑ": 0.76, "electron_masses_by_direction_mₑ": {"along b": 0.48, "along a": 0.54, "along c": "over 50"}, "electron_mass_within_layers_mₑ": 0.51, "electron_density_of_states_mass_mₑ": 2.2, "effective_density_of_conduction_states_at_300_K_per_cm3": 8.2e+19, "conduction_bottom_at": "Γ", "distance_to_the_next_conduction_band_eV": 0.66, "hole_mass_mₑ": 0.37, "hole_masses_by_direction_mₑ": {"along b": 0.19, "along a": 0.35, "along c": "over 50"}, "hole_mass_within_layers_mₑ": 0.25, "hole_density_of_states_mass_mₑ": 1.5, "effective_density_of_valence_states_at_300_K_per_cm3": 4.4e+19, "valence_top_at": "zone-boundary point k = (0, 0, 0.5)", "distance_to_the_next_valence_band_eV": 1.34}, "ground_state": {"method": "r²SCAN+rVV10", "program": "dft", "energy_above_hull_meV_per_atom": 60, "magnetic_order": "none"}, "notes_on_the_results": {"notes": ["Electrons, whose edge lies at Γ: 0.48 mₑ along b, 0.54 along a and 2700 along c, with a harmonic mean of 0.76. Within the layers the mass runs from 0.48 mₑ along b to 0.54 along a, with a harmonic mean of 0.51. Their density-of-states mass, with all bands and valleys, is 2.21 mₑ. At the edge's own wavevector, the next band lies 0.78 eV higher. Among the states within 0.1 eV of the edge, that vertical distance falls to about 0.66 eV.", "The valence band comes within 0.02 eV of its top at Γ too.", "Holes, whose edge lies at the zone-boundary point k = (0, 0, 0.5): 0.19 mₑ along b, 0.35 along a and 3500 along c, with a harmonic mean of 0.37. Within the layers the mass runs from 0.19 mₑ along b to 0.35 along a, with a harmonic mean of 0.25. Their band comes within 0.02 eV of that edge at Γ, where the gap counts as direct. Their density-of-states mass, with all bands and valleys, is 1.45 mₑ. At the edge's own wavevector, the next band lies 1.41 eV lower. Among the states within 0.1 eV of the edge, that vertical distance falls to about 1.34 eV.", "HSE06 puts the conduction bottom at zone-boundary point k = (0, 0, 0.5), so the electrons' masses may differ from these.", "The gap of these bands, 0.93 eV, is well under HSE06's with spin–orbit coupling, 1.71, so a light band's mass is probably too light.", "The remaining notes are on the crystal's structure and ground state.", "The crystal's relaxation moved far from the starting structure.", "Another structure of this formula, one built by analogy with a form of ZrNF, in space group P4/nmm, lies 22 meV per atom below the crystal.", "At its size, the gap in r²SCAN+rVV10 is typically 20 to 40% too narrow, by our tests, and can be under half the real one."], "on_the_method": {"known_error": "These bands' gap is far from HSE06's, which our tests don't cover, and a light band's mass can then be off by a factor of two or more."}}, "run_times": {"this_property": ["r²SCAN+rVV10 single point with band energies, 5 runs (6 atoms, 320 k-points): from 9 s (bands at 140 k-points) to 11 s (bands at 320 k-points) on 4 vCPUs (AMD EPYC), summing to 48 s.", "BoltzTraP2, band interpolation and Boltzmann transport (6 atoms, 3 bands, 649 irreducible k-points): 10 s on 4 vCPUs (AMD EPYC).", "Together these used 3.9 vCPU-minutes."]}}